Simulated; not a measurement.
{"formula": "Ti2RhGa", "space_group": "P4/mmm", "property": "magnetic ordering temperature, exchange couplings and magnons", "method": {"name": "r²SCAN linear response, with a classical Monte Carlo", "program": "The DFT code and UppASD 6.0.2"}, "notes": ["The spins are turned slightly, with all the electrons free to relax, and the energy is mapped on E = −Σ J e·e over pairs of unit vectors, so a positive J favours parallel spins.", "The model leaves out anisotropy, which can hold a collinear order against a small gain.", "The Curie–Weiss temperature is much rougher than an ordering temperature, and can have the wrong sign where couplings compete.", "A coupling's neighbours are the number of such pairs that an atom of its first site has, on average.", "The remaining notes are on the crystal's structure and ground state.", "r²SCAN can give a metal moments that are too large, or that the real one lacks, and can choose the wrong order."], "caution": "Some of these results are doubtful; see the notes after them.", "structure": {"cell": {"a": 4.019, "c": 3.744}, "sites": [["Ti", "2e", 0, 0.5, 0.5], ["Rh", "1a", 0, 0, 0], ["Ga", "1c", 0.5, 0.5, 0]], "relaxed_in": "r²SCAN", "starting_structure": "a calculated one from the Alexandria database"}, "values": {"curie_temperature_K": null, "mean_field_temperature_K": null, "curie_weiss_temperature_K": 216, "model_keeps_the_order": false, "magnon_bandwidth_meV": null, "mean_spins_with_what_they_induce_μB": {"Ti": 0.7}, "chief_couplings": [{"pair": "Ti–Ti", "distance_Å": 2.84, "neighbours": 4, "J_meV": 15.3}, {"pair": "Ti–Ti", "distance_Å": 3.74, "neighbours": 2, "J_meV": -0.7}, {"pair": "Ti–Ti", "distance_Å": 4.02, "neighbours": 2, "J_meV": -5.7}, {"pair": "Ti–Ti", "distance_Å": 4.02, "neighbours": 2, "J_meV": 0.6}, {"pair": "Ti–Ti", "distance_Å": 4.7, "neighbours": 8, "J_meV": -0.5}, {"pair": "Ti–Ti", "distance_Å": 5.49, "neighbours": 4, "J_meV": 1.3}, {"pair": "Ti–Ti", "distance_Å": 5.49, "neighbours": 4, "J_meV": -0.6}, {"pair": "Ti–Ti", "distance_Å": 5.68, "neighbours": 4, "J_meV": -0.8}, {"pair": "Ti–Ti", "distance_Å": 6.35, "neighbours": 8, "J_meV": 0.9}, {"pair": "Ti–Ti", "distance_Å": 8.99, "neighbours": 4, "J_meV": 0.8}, {"pair": "Ti–Ti", "distance_Å": 8.99, "neighbours": 4, "J_meV": 0.1}]}, "ground_state": {"method": "r²SCAN", "program": "dft", "energy_above_hull_meV_per_atom": 67, "magnetic_order": "ferromagnetic", "kind_of_order_is_decided_in_this_method": false}, "notes_on_the_results": {"notes": ["In this calculation it is a metal.", "All of one atom's couplings add up to: Ti +55.8 meV. The model fades them out between 12 and 24 Å, and each sum is of the faded ones, though the chief couplings are given whole.", "Cooled in UppASD, the model ends in another collinear order, 1.5 meV per spin below this order. That gain is 5.0% of the cooled state's energy. In that state the Ti–Ti pairs at 4.70 Å that are parallel in this order have a mean cosine of −1.00, and the Ti–Ti pairs at 5.49 Å that are parallel in this order have a mean cosine of −1.00.", "In a classical Monte Carlo (UppASD) the cooled state orders at 143 K, against 227 K in mean field. Since that state isn't the collinear order that was calculated, neither of its temperatures is given as a value. Couplings from small turns may not hold so far from the calculated order, so they suggest only that turning some spins would lower it. Moments this small change their size as they turn, which the model leaves out, so the temperatures may be wrong by a factor of two or more.", "The response is on a k-mesh of 1,458 points, with a smearing of 0.1 eV.", "A metal's distant couplings converge slowly. In our test on 142 metals of up to 16 atoms, by the force theorem, a k-mesh 1.5 times as fine, with the couplings faded out by 36 Å, changed the mean-field temperature by a median 1%. It changed those stiffnesses and magnon speeds that we would give as values by a median 3%, and one in ten by over 14%, and it reversed the order's stability against small turns in 9 of the metals.", "The remaining notes are on the crystal's structure and ground state.", "The magnetic order is undecided, since the lowest states are too close to rank with confidence."]}, "run_times": {"this_property": ["r²SCAN single point (4 atoms, 250 k-points, spin-polarised, light settings): 6 s on 4 vCPUs (AMD EPYC).", "r²SCAN single point with exchange couplings (4 atoms, 1,458 k-points, spin-polarised): 8.5 min on 4 vCPUs (Intel Xeon).", "UppASD, classical Heisenberg Monte Carlo temperature scan with the model's ground state (2 spins and 1,912 couplings per cell, supercells of some thousands of spins): 12 min on 4 vCPUs (AMD EPYC).", "Together these used 82 vCPU-minutes."]}}